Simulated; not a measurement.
{"formula": "LaOS", "space_group": "Cmce", "property": "Bader charges", "method": {"name": "r²SCAN, with Bader's analysis of the density", "program": "our DFT code", "known_error": "In our tests on over 100 crystals, our DFT code's and VASP's mean charges of an element differed by 0.01 e in the median, and by about 0.3 e at most, in perchlorates, where our DFT code's match a calculation with all the electrons."}, "notes": ["A Bader charge is not an oxidation state: in a salt it's usually smaller, and in an alloy it also counts how the atoms share the space.", "Our own script averages the atoms' charges, and gives any maximum of the density on a bond between two like atoms of a non-metal or metalloid to those atoms.", "The remaining notes are on the crystal's structure and ground state.", "The gap in r²SCAN is typically 20 to 30% too narrow, by our tests."], "structure": {"cell": {"a": 13.269, "b": 5.95, "c": 5.945}, "sites": [["La", "8d", 0.1612, 0, 0], ["O", "8e", 0.25, 0.2442, 0.25], ["S", "8f", 0, 0.1247, 0.625]], "relaxed_in": "r²SCAN", "starting_structure": "a measured one from the Crystallography Open Database"}, "values": {"mean_charges_e": {"La": 2.07, "O": -1.36, "S": -0.71}, "mean_basin_volumes_Å3": {"La": 19.4, "O": 14.8, "S": 24.4}}, "ground_state": {"method": "r²SCAN", "program": "our DFT code", "energy_above_hull_meV_per_atom": 0, "magnetic_order": "none"}, "run_times": {"this_property": ["Our DFT code, r²SCAN single point with Bader charges (12 atoms, 200 k-points): 9 s on 4 vCPUs (AMD EPYC)."]}}